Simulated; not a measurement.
{"formula": "FeNiPt2", "space_group": "Pmmm", "property": "relaxed structure and formation energy", "method": {"name": "r²SCAN", "program": "our DFT code", "known_error": "On magnetic metals in our tests, it missed measured formation enthalpies by 0.08 eV per atom and volumes by 2% on average. Its competing phases and elements may have used any of our builds. Put on one zero, their energies agreed within 0.13 meV per atom in nine of ten, but about one magnetic run in fifty ended in another state."}, "notes": ["A learned potential took the relaxation's first steps, and DFT finished it. No distortion of lower symmetry was looked for, except any that an order of spins or orbitals brings, so the crystal may be unstable against one.", "The values with spin–orbit coupling rest on a further run, with no atom moved and the spins started along c. All the others leave it out. In our tests on six compounds, our DFT code and VASP differed by 0.01 eV per atom on average in the coupling's effect on the formation energy.", "The hull is built from a list of measured and predicted phases of these elements, in the same method. Most of those were relaxed by a learned potential and then loosely by DFT, which in a few left the potential's cell as it was.", "In our tests the cohesive energies of 22 transition metals missed by 0.4 eV per atom on average, and a compound carries its elements' errors in proportion.", "The states at the Fermi level are averaged over about 0.1 eV.", "The formation energy is relative to ferromagnetic bcc Fe, ferromagnetic fcc Ni and fcc Pt.", "r²SCAN puts the magnetic metals Cr, Fe and Co too low in energy beside many of their compounds, so one that has been made can seem unstable, most of all where that element is among its competing phases. In our tests, the formation energies of CoSb, Co₂P, Zr₂Co, HfCo₂, FeGe, FeSi and Cr₃Si lay about 0.1 to 0.2 eV per atom above measured ones, but those of Pt's alloys with Cr or Fe (CrPt₃, FePt, FePt₃ and Fe₃Pt) lay about as far below.", "r²SCAN can give a metal moments that are too large, or that the real one lacks, and can choose the wrong order."], "values": {"formation_energy_eV_per_atom": -0.267, "energy_above_hull_meV_per_atom": 38, "cohesive_energy_eV_per_atom": 5.44, "band_gap_eV": 0.0, "states_at_fermi_level_per_eV_per_atom": 0.72, "unenhanced_sommerfeld_coefficient_mJ_per_K2_per_mol_of_atoms": 1.7, "density_g_per_cm3": 15.48, "volume_Å3_per_atom": 13.53, "magnetic_order": "ferromagnetic", "kind_of_order_is_decided_in_this_method": true, "net_moment_μB_per_formula_unit": 4.92, "formation_energy_with_spin_orbit_eV_per_atom": -0.253, "band_gap_with_spin_orbit_eV": 0.0, "states_at_fermi_level_with_spin_orbit_per_eV_per_atom": 0.79, "dimensions_of_bonding": 3, "is_polar": false, "nearest_neighbours_Å": {"Ni–Pt": 2.64, "Fe–Pt": 2.66}, "neighbours": {"Fe": "8 Pt at 2.66 Å, 2 Fe at 2.72 Å and 2 Ni at 2.74 Å [cuboctahedron]", "Ni": "8 Pt at 2.64 Å, 2 Ni at 2.72 Å and 2 Fe at 2.74 Å [cuboctahedron]", "Pt": "4 Ni at 2.64 Å, 4 Fe at 2.66 Å and 4 Pt (1 at 2.70, 2 at 2.72 and 1 at 2.78 Å) [cuboctahedron]"}, "lowest_mixture_of_other_formulas": [{"formula": "Fe2Ni3Pt3", "space_group": "Pmmm", "share_of_atoms": 0.5, "formation_energy_eV_per_atom": -0.266, "structure_is_from": "Alexandria"}, {"formula": "Fe2NiPt5", "space_group": "Pbam", "share_of_atoms": 0.5, "formation_energy_eV_per_atom": -0.294, "structure_is_from": "Alexandria"}], "energy_above_that_mixture_meV_per_atom": 13}, "measured": ["Measured on Pt2FeNi (ferronickelplatinum, P4/mmm): density 15.39 g/cm³."], "structure": {"cell": {"a": 2.72, "b": 3.633, "c": 5.478}, "sites": [["Fe", "1a", 0, 0, 0], ["Ni", "1c", 0, 0, 0.5], ["Pt", "2t", 0.5, 0.5, 0.2536]], "relaxed_in": "r²SCAN", "before_relaxation": {"source": "a calculated one from the Alexandria database", "space_group": "Pmmm", "cell": {"a": 2.721, "b": 3.693, "c": 5.48}, "sites": [["Fe", "1a", 0, 0, 0], ["Ni", "1c", 0, 0, 0.5], ["Pt", "2t", 0.5, 0.5, 0.252]]}}, "notes_on_the_results": {"notes": ["The crystal lies 38 meV per atom above another structure of this formula, one from the Materials Project in space group P4/mmm. That structure has a formation energy of −0.305 eV per atom and 13.5 Å³ per atom, and is listed with 4 atoms in its primitive cell. On its own mesh of k-points, that structure's gap is zero in r²SCAN."]}, "run_times": {"relaxation_and_ground_state": ["The learned potential PET-OMat, first guess at the structure, which DFT may not use (4 atoms): 7 s on 4 vCPUs (Intel Xeon).", "Our DFT code, r²SCAN single point, 15 runs: from 13 s (4 atoms, 180 k-points, spin-polarised) to 68 s (8 atoms, 432 k-points, spin-polarised, light settings) on 4 vCPUs (Intel Xeon), summing to 9.5 min.", "Our DFT code, r²SCAN single point, 6 runs (spin-polarised): from 8 s (8 atoms, 810 k-points) to 22 s (16 atoms, 420 k-points) on 16 vCPUs, summing to 84 s.", "Our DFT code, r²SCAN relaxation, 7 runs (spin-polarised): from 6 s (4 atoms, 700 k-points, 5 steps) to 45 s (16 atoms, 180 k-points, 6 steps) on 16 vCPUs, summing to 2.7 min.", "Our DFT code, r²SCAN single point with band energies (4 atoms, 3,900 k-points, bands at 625 k-points, spin-polarised): 15 s on 16 vCPUs (AMD EPYC).", "Our DFT code, r²SCAN single point with density of states (4 atoms, 2,592 k-points, spin-polarised): 39 s on 16 vCPUs (Intel Xeon).", "Our DFT code, r²SCAN+SOC single point with density of states (4 atoms, 2,592 k-points): 1.8 min on 16 vCPUs (Intel Xeon).", "Together these used 2.5 vCPU-hours."]}}